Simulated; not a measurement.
{"formula": "Ba5Sb3", "space_group": "P6_3/mcm", "property": "shifts of the vibrations at Γ with pressure", "method": {"name": "harmonic modes at Γ, from force constants by displacements in r²SCAN+rVV10, in cells with 1% less and more volume, with the shape and atoms relaxed, in the same magnetic order", "program": "The DFT code, with our own scripts for the modes and their slopes", "known_error": "We haven't tested a magnet's slopes against measurement, but in 14 insulators without moments, half of 62 measured slopes, all under 10 cm⁻¹ per GPa, were met within 0.4."}, "notes": ["A Grüneisen parameter is −d ln ν/d ln V, and a slope is that times the frequency over the bulk modulus, both at zero pressure and 0 K.", "Under 50 cm⁻¹ neither a Grüneisen parameter nor a slope counts as a value, since a small error in the forces can change them much.", "In our tests, two codes' Grüneisen parameters differed by up to 0.15 for lines above 170 cm⁻¹, and mostly by up to 0.4 for those from 90 to 150, and none under 90 was compared. For a line near 90 cm⁻¹ that pressure softens fast, they were −5.9 and −4.4.", "Polar modes are taken at their transverse frequencies.", "The values leave out spin–orbit coupling.", "The remaining notes are on the crystal's structure and ground state.", "r²SCAN+rVV10 can choose the wrong magnetic order, or give one to a crystal that really has none."], "caution": "Some of these results are doubtful; see the notes after them.", "structure": {"cell": {"a": 10.052, "c": 7.751}, "sites": [["Ba", "4d", "1/3", "2/3", 0], ["Ba", "6g", 0.2559, 0, 0.25], ["Sb", "6g", 0.6096, 0, 0.25]], "relaxed_in": "r²SCAN+rVV10", "starting_structure": "a calculated one from the Materials Project"}, "values": {"highest_mode_slope_cm-1_per_GPa": 5.1, "highest_mode_gruneisen_parameter": 1.1, "least_gruneisen_parameter_of_modes_from_50_cm-1": -0.3, "modes": [{"frequency_cm-1": 11, "symmetry": "E1g", "allowed_in": "Raman", "gruneisen_parameter": null, "slope_cm-1_per_GPa": null, "kinetic_energy_and_motion": "Ba 93%"}, {"frequency_cm-1": 27, "symmetry": "A2u", "allowed_in": "infrared", "gruneisen_parameter": null, "slope_cm-1_per_GPa": null, "kinetic_energy_and_motion": "Ba 73%, Sb 27%; stretches Ba–Sb"}, {"frequency_cm-1": 44, "symmetry": "E2u", "allowed_in": "neither Raman nor infrared", "gruneisen_parameter": null, "slope_cm-1_per_GPa": null, "kinetic_energy_and_motion": "Ba 80%, Sb 20%; stretches Ba–Sb"}, {"frequency_cm-1": 51, "symmetry": "E2g", "allowed_in": "Raman", "gruneisen_parameter": 1.2, "slope_cm-1_per_GPa": 2.2, "kinetic_energy_and_motion": "Ba 93%"}, {"frequency_cm-1": 55, "symmetry": "E1g", "allowed_in": "Raman", "gruneisen_parameter": -0.3, "slope_cm-1_per_GPa": -0.6, "kinetic_energy_and_motion": "Ba 78%, Sb 22%"}, {"frequency_cm-1": 58, "symmetry": "E2u", "allowed_in": "neither Raman nor infrared", "gruneisen_parameter": 1.5, "slope_cm-1_per_GPa": 3.4, "kinetic_energy_and_motion": "Sb 80%, Ba 20%"}, {"frequency_cm-1": 59, "symmetry": "E2g", "allowed_in": "Raman", "gruneisen_parameter": 0.8, "slope_cm-1_per_GPa": 1.7, "kinetic_energy_and_motion": "Ba 73%, Sb 27%"}, {"frequency_cm-1": 59, "symmetry": "B1u", "allowed_in": "neither Raman nor infrared", "gruneisen_parameter": 0.4, "slope_cm-1_per_GPa": 1.0, "kinetic_energy_and_motion": "Ba 67%, Sb 33%"}, {"frequency_cm-1": 61, "symmetry": "B1g", "allowed_in": "neither Raman nor infrared", "gruneisen_parameter": 1.3, "slope_cm-1_per_GPa": 2.9, "kinetic_energy_and_motion": "Ba 100%"}, {"frequency_cm-1": 62, "symmetry": "A2g", "allowed_in": "neither Raman nor infrared", "gruneisen_parameter": 0.7, "slope_cm-1_per_GPa": 1.5, "kinetic_energy_and_motion": "Sb 55%, Ba 45%"}, {"frequency_cm-1": 64, "symmetry": "B2g", "allowed_in": "neither Raman nor infrared", "gruneisen_parameter": 3.0, "slope_cm-1_per_GPa": 7.1, "kinetic_energy_and_motion": "Ba 92%"}, {"frequency_cm-1": 68, "symmetry": "E2u", "allowed_in": "neither Raman nor infrared", "gruneisen_parameter": 1.2, "slope_cm-1_per_GPa": 3.1, "kinetic_energy_and_motion": "Ba 100%"}, {"frequency_cm-1": 74, "symmetry": "E1u", "allowed_in": "infrared", "gruneisen_parameter": 0.7, "slope_cm-1_per_GPa": 1.9, "kinetic_energy_and_motion": "Ba 93%"}, {"frequency_cm-1": 76, "symmetry": "A2u", "allowed_in": "infrared", "gruneisen_parameter": 1.6, "slope_cm-1_per_GPa": 4.6, "kinetic_energy_and_motion": "Ba 62%, Sb 38%; stretches Ba–Sb"}, {"frequency_cm-1": 81, "symmetry": "A1g", "allowed_in": "Raman", "gruneisen_parameter": 0.2, "slope_cm-1_per_GPa": 0.8, "kinetic_energy_and_motion": "Ba 71%, Sb 29%"}, {"frequency_cm-1": 81, "symmetry": "E1g", "allowed_in": "Raman", "gruneisen_parameter": 2.1, "slope_cm-1_per_GPa": 6.3, "kinetic_energy_and_motion": "Sb 70%, Ba 30%; stretches Ba–Sb"}, {"frequency_cm-1": 84, "symmetry": "B2g", "allowed_in": "neither Raman nor infrared", "gruneisen_parameter": 0.8, "slope_cm-1_per_GPa": 2.4, "kinetic_energy_and_motion": "Sb 92%"}, {"frequency_cm-1": 86, "symmetry": "B2u", "allowed_in": "neither Raman nor infrared", "gruneisen_parameter": 0.8, "slope_cm-1_per_GPa": 2.7, "kinetic_energy_and_motion": "Ba 74%, Sb 26%"}, {"frequency_cm-1": 89, "symmetry": "E1u", "allowed_in": "infrared", "gruneisen_parameter": 1.0, "slope_cm-1_per_GPa": 3.5, "kinetic_energy_and_motion": "Ba 78%, Sb 22%"}, {"frequency_cm-1": 90, "symmetry": "A2g", "allowed_in": "neither Raman nor infrared", "gruneisen_parameter": 0.5, "slope_cm-1_per_GPa": 1.8, "kinetic_energy_and_motion": "Ba 83%, Sb 17%"}, {"frequency_cm-1": 97, "symmetry": "E2g", "allowed_in": "Raman", "gruneisen_parameter": 0.8, "slope_cm-1_per_GPa": 2.9, "kinetic_energy_and_motion": "Ba 61%, Sb 39%"}, {"frequency_cm-1": 98, "symmetry": "B1u", "allowed_in": "neither Raman nor infrared", "gruneisen_parameter": 0.7, "slope_cm-1_per_GPa": 2.5, "kinetic_energy_and_motion": "Ba 57%, Sb 43%"}, {"frequency_cm-1": 101, "symmetry": "E2g", "allowed_in": "Raman", "gruneisen_parameter": 1.4, "slope_cm-1_per_GPa": 5.3, "kinetic_energy_and_motion": "Sb 88%; stretches Ba–Sb"}, {"frequency_cm-1": 102, "symmetry": "E1u", "allowed_in": "infrared", "gruneisen_parameter": 1.4, "slope_cm-1_per_GPa": 5.6, "kinetic_energy_and_motion": "Sb 89%; stretches Ba–Sb"}, {"frequency_cm-1": 110, "symmetry": "A1g", "allowed_in": "Raman", "gruneisen_parameter": 1.1, "slope_cm-1_per_GPa": 4.4, "kinetic_energy_and_motion": "Sb 71%, Ba 29%; stretches Ba–Sb"}, {"frequency_cm-1": 117, "symmetry": "E1u", "allowed_in": "infrared", "gruneisen_parameter": 1.2, "slope_cm-1_per_GPa": 5.3, "kinetic_energy_and_motion": "Ba 53%, Sb 47%; stretches Ba–Sb"}, {"frequency_cm-1": 118, "symmetry": "B2u", "allowed_in": "neither Raman nor infrared", "gruneisen_parameter": 1.4, "slope_cm-1_per_GPa": 6.1, "kinetic_energy_and_motion": "Sb 74%, Ba 26%; stretches Ba–Sb"}, {"frequency_cm-1": 118, "symmetry": "B1u", "allowed_in": "neither Raman nor infrared", "gruneisen_parameter": 0.9, "slope_cm-1_per_GPa": 4.1, "kinetic_energy_and_motion": "Ba 76%, Sb 24%; stretches Ba–Sb"}, {"frequency_cm-1": 121, "symmetry": "A2g", "allowed_in": "neither Raman nor infrared", "gruneisen_parameter": 1.6, "slope_cm-1_per_GPa": 7.0, "kinetic_energy_and_motion": "Ba 72%, Sb 28%; stretches Ba–Sb"}, {"frequency_cm-1": 123, "symmetry": "E2g", "allowed_in": "Raman", "gruneisen_parameter": 1.1, "slope_cm-1_per_GPa": 5.1, "kinetic_energy_and_motion": "Ba 60%, Sb 40%; stretches Ba–Sb"}], "bulk_modulus_GPa": 27, "percent_change_of_axes_for_1_percent_of_volume": {"a": 0.2, "c": 0.61}}, "ground_state": {"method": "r²SCAN+rVV10", "program": "dft", "energy_above_hull_meV_per_atom": 0, "magnetic_order": "ferromagnetic", "kind_of_order_is_decided_in_this_method": false}, "notes_on_the_results": {"notes": ["Those differ slightly, which adds to the error of any difference between the runs, and can by itself fail a check.", "The lowest frequency is too near zero to tell whether the crystal would distort, since for such a vibration a real one under 20 cm⁻¹ can't be told from an imaginary one.", "In its harmonic spectrum, by frozen waves, a mode at Γ or on the zone's boundary is too soft, beside the calculation's noise, to be sure of its frequency or that it's real.", "The remaining notes are on the crystal's structure and ground state.", "The magnetic order is undecided, since a rougher run with opposed spins, which are slight within the atomic spheres, ended near or below parallel spins and wasn't followed up.", "In r²SCAN+rVV10, a gap as narrow as this crystal's is often half the real one, or less."]}, "run_times": {"this_property": ["r²SCAN+rVV10 relaxation in a fixed cell, 5 runs (16 atoms, 80 k-points, spin-polarised): from 18 s (1 step) to 30 s (3 steps) on 16 vCPUs (AMD EPYC), summing to 1.9 min.", "r²SCAN+rVV10 finite-difference Γ-point phonons with their ground state (16 atoms, 80 k-points, spin-polarised): 4.1 min on 16 vCPUs (AMD EPYC).", "r²SCAN+rVV10 finite-difference Γ-point phonons with their ground state, 3 runs (16 atoms, 288 k-points, spin-polarised): 21 to 22 min each on 16 vCPUs (AMD EPYC), summing to 64 min.", "Together these used 19 vCPU-hours."]}}